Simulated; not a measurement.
{"formula": "TlAgZnF6", "space_group": "P-31c", "property": "relaxed structure and formation energy", "method": {"name": "r²SCAN", "program": "our DFT code", "known_error": "On oxides and halides in our tests, it missed measured formation enthalpies by 0.07 eV per atom and volumes by 1% on average. Its competing phases and elements may have used any of our builds. Put on one zero, their energies agreed within 0.13 meV per atom in nine of ten, but about one magnetic run in fifty ended in another state."}, "notes": ["A learned potential took the relaxation's first steps, and DFT finished it. No distortion of lower symmetry was looked for, except any that an order of spins or orbitals brings, so the crystal may be unstable against one.", "The values with spin–orbit coupling rest on a further run, with no atom moved. All the others leave it out. In our tests on six compounds, our DFT code and VASP differed by 0.01 eV per atom on average in the coupling's effect on the formation energy.", "The hull is built from a list of measured and predicted phases of these elements, in the same method. Most of those were relaxed by a learned potential and then loosely by DFT, which in a few left the potential's cell as it was.", "In our tests the cohesive energies of 22 transition metals missed by 0.4 eV per atom on average, and a compound carries its elements' errors in proportion.", "Without spin–orbit coupling, which lowers free atoms of Tl, Pb, Bi and Po, the cohesive energy is too high.", "The formation energy is relative to hcp Tl, fcc Ag, hcp Zn and F₂ molecules.", "Our list of phases has no other structure of this formula, so none was compared.", "r²SCAN puts Cu's and Ag's filled d levels too high, so such a compound's gap is typically 1 to 2 eV too narrow, and can close."], "structure": {"cell": {"a": 5.641, "c": 9.752}, "sites": [["Tl", "2c", "1/3", "2/3", 0.25], ["Ag", "2b", 0, 0, 0], ["Zn", "2d", "2/3", "1/3", 0.25], ["F", "12i", 0.0198, 0.3742, 0.6372]], "relaxed_in": "r²SCAN", "before_relaxation": {"source": "a calculated one from the Alexandria database", "space_group": "P-31c", "cell": {"a": 5.733, "c": 10.028}, "sites": [["Tl", "2c", "1/3", "2/3", 0.25], ["Ag", "2b", 0, 0, 0], ["Zn", "2d", "2/3", "1/3", 0.25], ["F", "12i", 0.0186, 0.3723, 0.6385]]}}, "values": {"formation_energy_eV_per_atom": -1.984, "energy_above_hull_meV_per_atom": 44, "cohesive_energy_eV_per_atom": 3.28, "band_gap_eV": 0.85, "gap_is_direct": true, "least_direct_gap_eV": 0.85, "density_g_per_cm3": 6.08, "volume_Å3_per_atom": 14.93, "magnetic_order": "none", "formation_energy_with_spin_orbit_eV_per_atom": -1.968, "band_gap_with_spin_orbit_eV": 0.8, "least_direct_gap_with_spin_orbit_eV": 0.8, "dimensions_of_bonding": 3, "is_polar": false, "nearest_neighbours_Å": {"Zn–F": 2.04, "Tl–F": 2.18, "Ag–F": 2.45}, "neighbours": {"Tl": "6 F at 2.18 Å [TlF₆ octahedron, angles 76 to 97°]", "Ag": "6 F at 2.45 Å [AgF₆ octahedron, angles 87 to 93°]", "Zn": "6 F at 2.04 Å [ZnF₆ octahedron, angles 82 to 94°]", "F": "1 Zn at 2.04 Å, 1 Tl at 2.18 Å (Zn–F–Tl 101°) and 1 Ag at 2.45 Å"}, "shortest_distances_of_other_pairs_Å": {"Tl–Zn": 3.26}, "lowest_mixture_of_other_formulas": [{"formula": "TlAg2F5", "space_group": "Pnma", "share_of_atoms": 0.444, "formation_energy_eV_per_atom": -1.617, "structure_is_from": "Alexandria"}, {"formula": "ZnF2", "space_group": "P4_2/mnm", "share_of_atoms": 0.333, "formation_energy_eV_per_atom": -2.591, "structure_is_from": "the Materials Project"}, {"formula": "TlF3", "space_group": "Pnma", "share_of_atoms": 0.222, "formation_energy_eV_per_atom": -2.006, "structure_is_from": "the Materials Project"}], "energy_above_that_mixture_meV_per_atom": 44}, "notes_on_the_results": {"notes": ["Through its 6 F, Tl shares edges with 3 Zn, and corners with 6 Ag. Through its 6 F, Ag shares corners with 6 Tl and 6 Zn. Through its 6 F, Zn shares edges with 3 Tl, and corners with 6 Ag.", "No moments survive from a start with parallel spins.", "The band gap is direct, at Γ."]}, "run_times": {"relaxation_and_ground_state": ["The learned potential PET-MAD, first guess at the structure, which DFT may not use (18 atoms): 12 s on 4 vCPUs (AMD EPYC).", "Our DFT code, r²SCAN single point, 4 runs (18 atoms): from 7 s (48 k-points) to 18 s (196 k-points) on 4 vCPUs (Intel Xeon), summing to 53 s.", "Our DFT code, r²SCAN relaxation (18 atoms, 75 k-points, 4 steps): 13 s on 16 vCPUs (AMD EPYC).", "Our DFT code, r²SCAN single point with band energies, 2 runs (18 atoms, 144 k-points): 9 s (bands at 27 k-points) and 11 s (bands at 72 k-points) on 16 vCPUs (Intel Xeon).", "Our DFT code, r²SCAN+SOC single point with band energies (18 atoms, 48 k-points, bands at 10 k-points): 15 s on 16 vCPUs (Intel Xeon).", "Together these used 17 vCPU-minutes."]}}